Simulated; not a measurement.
{"formula": "Sb4Se3", "space_group": "R-3m", "property": "orbital make-up of the electronic states", "method": {"name": "r²SCAN+rVV10, with Löwdin's projections of the states", "program": "our DFT code", "known_error": "In our tests on 61 crystals, our DFT code and VASP agreed within 0.05 eV on a centre and 1 point on a share nine times in ten, but another choice of orbitals often changes a share by 10 to 60% of itself, and typically moves a centre by 0.1 eV, or by 0.3 for an early metal's d and 0.7 for a metal's p."}, "notes": ["Our DFT code projects the states on free atoms' orbitals, made orthogonal by Löwdin's method, and our own script averages over energy, so counts and shares are approximate.", "A shell's centre is the mean energy of the middle 80% of its filled states, over all its element's atoms, and its marks are the means around their 10% and 90% points. Its count includes its share of the bonds, so a formally empty shell has one too.", "Energies are from the Fermi level, and states are counted down to −17 eV. A shell may have gaps between its marks, so its centre is a mean and needn't be a level. Weight in a distant band can pull a mark far out, and the centre too.", "Densities of states are of both spins, and are converged to about 5%, except beside narrow peaks and in dips. Those at the Fermi level are averaged over about 0.1 eV, so beside a steep edge they take in its tail.", "The rest of the states lies in shells that aren't named, such as most elements' outer s, or in no orbital, as between the atoms.", "These states are calculated without spin–orbit coupling, which would split Sb 5p and Se 4p."], "caution": "The crystal's structure or ground state is in some doubt; see the notes after the results.", "structure": {"cell": {"a": 4.12, "c": 40.619}, "sites": [["Sb", "6c", 0, 0, 0.147], ["Sb", "6c", 0, 0, 0.2885], ["Se", "3a", 0, 0, 0], ["Se", "6c", 0, 0, 0.4153]], "relaxed_in": "r²SCAN+rVV10", "starting_structure": "a calculated one from the Alexandria database"}, "values": {"filled_shells": {"Sb 5s": {"electrons_per_atom": 1.9, "centre_eV": -9.12, "lower_mark_eV": -12.3, "upper_mark_eV": -2.8}, "Sb 5p": {"electrons_per_atom": 2.8, "centre_eV": -3.78, "lower_mark_eV": null, "upper_mark_eV": -1.2}, "Se 4p": {"electrons_per_atom": 4.4, "centre_eV": -3.63, "lower_mark_eV": -6.9, "upper_mark_eV": -1.5}}, "states_at_the_fermi_level_per_eV_per_atom": 0.021, "mean_states_per_eV_per_atom_in_ranges_from_the_fermi_level": {"−1.5 to 0 eV": 0.34, "−0.3 to 0 eV": 0.041, "0 to 0.3 eV": 0.064, "0 to 1.5 eV": 0.47}, "shares_at_the_fermi_level_percent": {"Sb 5p": 65, "Se 4p": 20, "Sb 5s": 5, "the rest": 10}, "states_at_the_fermi_level_per_eV_per_atom_of_its_element": {"Sb 5s": 0.002, "Sb 5p": 0.024, "Se 4p": 0.01}}, "ground_state": {"method": "r²SCAN+rVV10", "program": "our DFT code", "energy_above_hull_meV_per_atom": 21, "magnetic_order": "none"}, "notes_on_the_results": {"notes": ["Part of Sb 5p lies far down, among the s bands, which pull its lower mark down to −9.5 eV, so that isn't given as a value.", "Within 1.5 eV of the Fermi level the density of states, per eV and atom and averaged over about 0.1 eV, is highest (0.84) at +1.20 eV. Within 1.5 eV of the Fermi level it is lowest (0.011) at −0.05 eV.", "The remaining notes are on the crystal's structure and ground state.", "The ground state's bands, in r²SCAN+rVV10, touch or overlap only slightly, and that functional can close a real gap."]}, "run_times": {"this_property": ["Our DFT code, r²SCAN+rVV10 single point with density of states (7 atoms, 8×8×8 k-mesh, 19×19×19 k-mesh for the density of states): 99 s on 16 vCPUs (Intel Xeon)."]}}